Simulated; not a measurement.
{"formula": "LuVO4", "space_group": "I4_1/amd", "property": "point defect", "of": {"defect": "Cr on Lu's site"}, "method": {"name": "r²SCAN supercell at one k-point, searched from several starting structures in PBEsol, corrected for its size, and set against HSE06's band edges", "program": "VASP 6.6.1, with our DFT code for the band edges and the permittivity, and pydefect 0.10.1 for the correction", "known_error": "Twenty-nine levels of Ti to Cu, nearly all in tetrahedral semiconductors, were 0.2 eV from measured ones on average, but both in gaps of over 3.5 eV were 0.8 too high; formation energies were 0.5 eV off for Schottky and Frenkel pairs, nearly all in halides, and a like calculation of neutral oxygen vacancies was 0.8 eV off."}, "notes": ["Charges from +3 to −1 were calculated, in a supercell of 72 atoms whose images lie 9.9 Å apart. There, at one mean-value k-point, away from Γ, VASP relaxed 25 defect structures with PBEsol, and then, with r²SCAN, the best at each charge that the defect held. A relaxation stops, often at its first step in the second functional, once it is predicted to gain under 4 meV more in the first or 8 meV in the second, and that gain is counted. One that runs out of steps may have up to 50 meV left. The size correction (after Kumagai and Oba) uses a static permittivity of 9.4 to 16.0 by axis.", "The remaining notes are on the crystal's structure and ground state.", "In our tests on thirteen oxides of pentavalent V, the gap in r²SCAN was from 13% narrower than the measured one to 30% wider, and more often wider."], "caution": "Some of these results are doubtful; see the notes after them.", "structure": {"origin_choice": 2, "cell": {"a": 7.016, "c": 6.215}, "sites": [["Lu", "4a", 0, 0.75, 0.125], ["V", "4b", 0, 0.25, 0.375], ["O", "16h", 0, 0.0631, 0.1996]], "relaxed_in": "r²SCAN", "starting_structure": "a measured one from the Crystallography Open Database"}, "values": {"stable_charges": null, "transition_levels": null, "formation_energy_with_fermi_level_at_valence_band_top_eV": null, "formation_energy_with_fermi_level_in_mid_gap_eV": null}, "ground_state": {"method": "r²SCAN", "program": "our DFT code", "energy_above_hull_meV_per_atom": 0, "magnetic_order": "none"}, "notes_on_the_results": {"notes": ["The band edges are HSE06's, by our DFT code, 4.5 eV apart. Aligned by the mean electrostatic potential, HSE06's valence-band top lies 0.68 eV below r²SCAN's, and its conduction-band bottom 0.51 eV above r²SCAN's, whose gap is 3.28 eV with the supercell's settings. Unless it is said below, a deep level stays put while those edges move, so its depth changes by that edge's shift.", "The defect's levels aren't settled, since at a charge of +3 a run didn't finish or didn't settle.", "The study goes on without counting those runs of the defect, so none of the numbers below is settled. That leaves no calculated state at a charge of +3, though one there may be stable. It may lie far lower, so any formation energy below may be far too high, and any charge beyond those that were calculated is a guess. As the Fermi level rises through the gap, the defect's charge goes from +2 to +1, then 0, then −1. (+2/+1) lies 0.56 eV above the valence-band top and 3.91 eV below the conduction-band bottom. (+1/0) lies 1.40 eV above the valence-band top and 3.08 eV below the conduction-band bottom. (0/−1) lies 3.89 eV above the valence-band top and 0.58 eV below the conduction-band bottom.", "At a charge of +2, with one unpaired electron and 70% of the atoms' spin on one Cr, it has 7 O at 1.83 to 2.16 Å, where Lu had 8 O at 2.24 to 2.41 Å (of which 1 O is now 3.10 Å away). At a charge of +1, with two unpaired electrons and 87% of the atoms' spin on one Cr, it has 7 O at 1.91 to 2.14 Å, where Lu had 8 O at 2.24 to 2.41 Å (of which 1 O is now 3.09 Å away). At a charge of 0, with three unpaired electrons and 95% of the atoms' spin on one Cr, it has 6 O at 1.99 to 2.21 Å, where Lu had 8 O at 2.24 to 2.41 Å (of which 2 O are now 2.98 Å away), and lies 0.5 Å off the site. At a charge of −1, with four unpaired electrons and 76% of the atoms' spin on one Cr, it has 6 O at 1.97 to 2.35 Å, where Lu had 8 O at 2.24 to 2.41 Å (of which 2 O are now 2.95 Å away), and lies 0.4 Å off the site.", "Formation energy, not settled: 1.50 eV with the Fermi level in mid-gap (−0.46 eV at the valence-band top and 0.92 eV at the conduction-band bottom), under the conditions of growth that favour the defect most, with chemical potentials, counted from the elements at 0 K, of −4.44 eV for Cr and −8.93 eV for Lu, in equilibrium with solid CrVO₄ from the Materials Project. Where the energy is below zero, the defect would form until it had moved the Fermi level.", "At a charge of +1 the defect can capture an electron from the conduction-band bottom, which frees 3.08 eV. Its luminescence isn't settled, since its levels aren't, so these numbers are only for information. The atoms then move, by 4.6 amu^½ Å in mass-weighted distance, and give 1.45 eV to phonons, so the emission peaks at 1.63 eV. Of that relaxation, 0.29 eV is the correction for the cell's size, mostly for the ions' polarisation beyond it. The motion and its forces are only those within the cell. By the forces that set off that motion, the phonons' mean energy is 54 meV, and so the Huang–Rhys factor is 27. That makes the band 0.66 eV wide at half its height in the cold, and 0.75 eV at 300 K. The two states' parabolas cross 0.46 eV up, which is the classical barrier to capture without light. Any error in HSE06's gap passes into these energies.", "At a charge of +3, +1 and −1 at least one starting structure didn't settle, or rearranged the whole cell, and is left out. Where Cr has a partly filled d or f shell, its levels are less sure, since r²SCAN misplaces such a shell.", "Places off the site weren't searched at a charge of +3, and so small an ion may lie lower at one. Only the nearest neighbours are listed, so longer bonds may be left out."]}, "run_times": {"this_property": ["Our DFT code, r²SCAN single point (12 atoms, 4×4×4 k-mesh): 7 s on 4 vCPUs (AMD EPYC).", "Our DFT code, HSE06 single point (12 atoms, 32 k-points): 12 s on 16 vCPUs (AMD EPYC).", "Our DFT code, r²SCAN single point with band energies (12 atoms, 5×5×5 k-mesh, bands at 4 k-points): 6 s on 4 vCPUs (AMD EPYC).", "Our DFT code, r²SCAN DFPT Γ-point phonons, permittivity and Born charges with their ground state (12 atoms, 4×4×4 k-mesh, further k-points of its own for the field's response): 11 s on 16 vCPUs (AMD EPYC).", "pydefect, finite-size charge corrections, 20 runs: 2 to 3 s each on 4 vCPUs, summing to 44 s.", "Its runs, timed or not, include those on the perfect crystal, and any on an element, but not those behind its hull of competing phases."]}}